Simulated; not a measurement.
{"property": "binding of a point defect to a dislocation", "host": "C", "host_structure": "diamond-cubic", "dislocation": "Frank partial of interstitial type", "burgers_vector": "1/3⟨111⟩, 2.06 Å long", "line": "⟨110⟩", "fault_plane": "{111}", "form": "5/7 ring, with every atom fourfold (rings as seen along the line)", "defect": "interstitial Na", "series": ["Interstitials at the Frank partial of interstitial type in diamond, by defect", "Interstitial Na at the dislocations of diamond, by dislocation", "Interstitial Na at the Frank partial of interstitial type in diamond-cubic elements, by host"], "definition": "The defect's energy in the perfect crystal less that at its best place found at the core, each over the same cell without it, so that a positive value means attraction. The defect is defined by the atoms added and removed, and may take any shape. The main value has the Fermi level at the middle of each method's own gap, and on each side the charge that HSE06 makes stable there, among those found. The cores' own bands keep their filling.", "cell": "A periodic cell of 624 atoms, 10.1 Å long along the line, has two straight dislocations of opposite sign, joined by a ribbon of extrinsic stacking fault. Each lies 13 Å from the nearest other, and the cell was strained to cancel its mean stress, except along the line. One dislocation takes the defect.", "method": "Plane-wave PAW DFT in our DFT code, at 0 K, with no vibrations or spin–orbit coupling. Every run has a cutoff of 330 eV (the middle of its fade, and below the program's default for many elements) and Gaussian smearing of 0.01 eV. r²SCAN relaxed the structures, at its own lattice. The values in HSE06 and a dielectric-dependent r²SCAN hybrid (17.3% exact exchange, which is 1/ε∞ in r²SCAN) are single points on those. Each supercell's energy follows our DFT code's search for lower electronic states, magnetic ones included. The reference is a perfect supercell of 576 atoms with the same length along the line. Forces are under 0.02 eV/Å, at the k-point (¼, ¼, ¼). Charged cells have Kumagai and Oba's correction, with r²SCAN's static permittivity (a mean of 5.8), and the two cells are aligned by the potential at the atoms farthest from the cores. A charge counts only where our own test finds its carriers bound to the defect, and not spread through the cell or along a core. A carrier that only a hybrid's own relaxation would trap is missed.", "search": "At the core the learned potential PET-MAD made 96 relaxations, from unlike hollows and other places and from random leaps. At each charge of the main search another learned potential relaxed 76 starts. In 136 more in all, the interstitial had changed places with a near atom. DFT relaxed 13 structures: the lowest of those, and at other charges its own lowest. The perfect crystal was searched likewise, with 4 in DFT.", "known_errors": "This kind of calculation missed its small check against measurements. In Si, r²SCAN binds neutral O 44% and neutral B 90% more strongly than measured, and neutral Au 53% more weakly, though measurements average over sites. A weaker check of sites, mostly against images of nitride alloys, passed with 9 of 10: in eight cases in GaN, AlN and diamond (four from one experiment) r²SCAN puts the solute on the observed side of the core, as its size alone would, and in GaN it picks the dislocation that gathers more Al, but not the one that gathers more Mg. Binding energies in other hosts, and the charge levels, are unchecked. In 15 repeats, a cell with 1.8 times the atoms changed r²SCAN's binding by 0.025 eV (3%) on average, and by up to 0.08 eV (20%) for a charged dopant in GaAs. In 5, a longer line changed it by 0.016 eV (1%) on average. In 29 random cases, two searches from different seeds, one twice as wide and neither with exchanges of atoms, gave main values within 0.05 eV in 25. For a vacancy and an interstitial in SiC they differed by 0.6 and 0.7 eV (19 and 66%). In 6 cases the energy at some charge differed by over 0.1 eV, so the other charges and the levels are less sure. On 67 bindings in 14 semiconductors, r²SCAN in VASP differed by 0.024 eV (2%) on average, and at most by 0.18 eV (43%), for Cu in InP. That leaves out five in which VASP ended in another spin state, and those in which it gave no value. In 58 tests of r²SCAN, PBEsol and RPBE on small cells, these settings gave forces within 0.5% of those at 600 eV with the default cores.", "doubts": ["Some of these results are doubtful; see the notes after them."], "charge": {"at_the_core": 0, "in_the_perfect_crystal": 1}, "binding_energy_eV": {"r²SCAN": 13.36, "HSE06": 13.13, "dielectric-dependent r²SCAN hybrid": 13.51}, "agreement": "All find attraction. They span 0.38 eV, or 3% of their mean size.", "by_charge": {"+2": {"r²SCAN at the core": "10 C at 1.89–2.31 Å, 1.0 μB, but not stable while the clean core is neutral, so the core itself may hold these carriers", "r²SCAN in the perfect crystal": "not calculated"}, "+1": {"r²SCAN at the core": "13 C at 2.01–2.43 Å, 0.0 μB", "r²SCAN in the perfect crystal": "10 C at 1.73–1.92 Å, 0.0 μB", "binding_eV": {"r²SCAN": 12.16, "HSE06": 11.95}}, "0": {"r²SCAN at the core": "13 C at 2.01–2.44 Å, 1.0 μB", "r²SCAN in the perfect crystal": "10 C at 1.73–2.03 Å, 1.0 μB", "binding_eV": {"r²SCAN": 14.37, "HSE06": 14.33}}, "−1": {"r²SCAN at the core": "14 C at 2.04–2.54 Å, 0.0 μB", "r²SCAN in the perfect crystal": "10 C at 1.74–2.09 Å, 0.0 μB", "binding_eV": {"r²SCAN": 15.47, "HSE06": 15.46}}, "−2": {"r²SCAN at the core": "leaves electrons in a band", "r²SCAN in the perfect crystal": "not calculated"}}, "charge_levels": {"about": "Transitions between the charges that count, in eV above the perfect crystal's valence edge, so with no shallow, hydrogen-like ones. HSE06 has only the charges that r²SCAN makes stable, or nearly so, in or near its gap, at the core or in the crystal. The core's are given only within the window in which the clean core stays neutral, as judged by the clean array's bands and by opening a bond to trap two carriers. Here it's narrowed by a deeper trap, which separate runs found by relaxing a guest's charged form without the guest.", "r²SCAN": {"crystal's_gap": 4.38, "in_the_perfect_crystal": {"+1/0": 3.2, "0/−1": 3.87}, "window": [0.14, 3.3], "at_the_core": {"+1/0": 0.99, "0/−1": 2.77}, "binding_eV_with_the_Fermi_level_at_the_window's_ends": [12.16, 14.9]}, "HSE06": {"crystal's_gap": 5.29, "in_the_perfect_crystal": {"+1/0": 3.85, "0/−1": 4.44}, "window": [0.15, 3.95], "at_the_core": {"+1/0": 1.46, "0/−1": 3.31}, "binding_eV_with_the_Fermi_level_at_the_window's_ends": [11.95, 14.97]}}, "by_place": {"about": "r²SCAN's binding at each unlike place that it relaxed, with the charge +1 there and in the perfect crystal.", "columns": ["x from the core's middle (Å)", "y", "the clean site's volume (% over the crystal's)", "nearest atoms", "binding (eV)"], "rows": [[-1.4, -0.2, 9.7, "13 C at 2.01–2.43 Å", 12.16], [-0.3, -1.3, 7.1, "9 C at 1.85–2.25 Å", 9.44], [-0.9, 0.7, 9.5, "11 C at 1.87–2.25 Å", 8.63]]}, "structures_in_r²SCAN": {"about": "Of the main states. Atoms are given in Å from the guest, with z along the line, and at the core y normal to {111}. The crystal's nearest neighbours are 1.54 Å apart. An interstitial's clean site is the six nearest atoms of the clean cell. A Löwdin charge depends on its basis, and suits only a comparison of the two places.", "clean_core": {"period_ang": 2.52, "in_5.03_ang_of_line": {"rings_of_3_4_5_or_7_atoms": {"5": 4, "7": 6}, "atoms_without_their_four_usual_neighbours": {}}, "shortest_and_longest_bonds_ang": {"C–C": [1.44, 1.8]}, "least_and_greatest_bond_angle_deg": [94, 130]}, "at_the_core": {"ang_from_the_core's_middle": 1.4, "side": "away from the extra half-plane (stretched)", "clean_site's_Voronoi_volume_percent_over_the_crystal's": 9.7, "electron's_potential_energy_at_the_clean_site_over_the_far_atoms'_eV": -0.25, "nearest_atoms": "13 C at 2.01–2.44 Å", "host_atoms_that_moved_over_0.3_bonds": 5, "Lowdin_charge_e": 0.82, "moment_added_to_the_cell_muB": 1.0, "atoms": ["Na 0.00 0.00 0.00", "C -0.35 0.16 1.97", "C -0.33 0.07 -1.99", "C 0.70 -0.95 -1.70", "C 0.68 -0.90 1.73", "C -1.74 -0.45 -1.35", "C -1.74 -0.43 1.40", "C 2.19 0.64 0.00", "C -0.17 1.85 -1.35", "C -0.18 1.87 1.36", "C 1.91 -0.21 1.35", "C 1.91 -0.23 -1.35", "C -2.40 0.11 0.03", "C -0.92 2.25 0.01", "C 0.61 -2.46 0.06"]}, "in_the_perfect_crystal": {"nearest_atoms": "10 C at 1.73–1.92 Å", "host_atoms_that_moved_over_0.3_bonds": 0, "Lowdin_charge_e": 0.86, "moment_added_to_the_cell_muB": 0.0, "charge_correction_eV": 0.21, "atoms": ["Na 0.00 0.00 0.00", "C -0.01 -1.73 0.00", "C 1.63 0.58 0.00", "C -0.82 0.58 1.41", "C -0.82 0.58 -1.41", "C 1.56 -1.10 0.00", "C -0.79 -1.10 1.35", "C -0.79 -1.10 -1.35", "C 0.78 1.11 -1.35", "C 0.78 1.11 1.35", "C -1.57 1.11 0.00"]}}, "notes_on_the_results": {"doubts": ["Atoms over two bonds from the defect moved by up to 1.3 Å, so the core has shifted or been rebuilt, and the value holds for one defect in each 10 Å of line."]}, "run_times": ["r²SCAN relaxation of the host alone in the dipole's cell, with a search for lower electronic states, in our DFT code (624 atoms): 456 s on 8 vCPUs (AMD EPYC).", "a search of a defect's sites and shapes, with the learned potential PET-MAD, 2 runs (576 to 624 atoms): 384 to 974 s each on 16 vCPUs (AMD EPYC, Intel Xeon).", "r²SCAN relaxation of the defect in the dipole's cell, with a search for lower electronic states, in our DFT code, 13 runs (625 atoms): 17 to 73 s each on one H100.", "relaxations with a learned potential, and not DFT, 19 runs (577 to 625 atoms): 7 to 37 s each on one shared H100.", "r²SCAN relaxation of the host after the guest has left, in the dipole's cell, with a search for lower electronic states, in our DFT code, 8 runs (624 atoms): 16 to 48 s each on one H100.", "HSE06 single point of the defect in the dipole's cell, with a search for lower electronic states, in our DFT code, 3 runs (625 atoms): 30 to 43 s each on one H100.", "HSE06 single point of the host alone in the dipole's cell, with a search for lower electronic states, in our DFT code (624 atoms): 30 s on one H200.", "r²SCAN relaxation of carriers that the clean core traps, in the dipole's cell, with a search for lower electronic states, in our DFT code, 2 runs (624 atoms): 412 to 2,054 s each on 8 vCPUs (AMD EPYC).", "dielectric-dependent r²SCAN hybrid single point of the defect in the dipole's cell, with a search for lower electronic states, in our DFT code (625 atoms): 50 s on one H100.", "dielectric-dependent r²SCAN hybrid single point of the host alone in the dipole's cell, with a search for lower electronic states, in our DFT code (624 atoms): 30 s on one H200.", "r²SCAN relaxation of the host alone in the perfect supercell, with a search for lower electronic states, in our DFT code (576 atoms): 261 s on 8 vCPUs (AMD EPYC).", "r²SCAN relaxation of the defect in the perfect supercell, with a search for lower electronic states, in our DFT code, 4 runs (577 atoms): 14 to 24 s each on one H100.", "HSE06 single point of the defect in the perfect supercell, with a search for lower electronic states, in our DFT code, 3 runs (577 atoms): 23 to 26 s each on one H100.", "HSE06 single point of the host alone in the perfect supercell, with a search for lower electronic states, in our DFT code (576 atoms): 25 s on one H200.", "dielectric-dependent r²SCAN hybrid single point of the defect in the perfect supercell, with a search for lower electronic states, in our DFT code (577 atoms): 29 s on one H100.", "dielectric-dependent r²SCAN hybrid single point of the host alone in the perfect supercell, with a search for lower electronic states, in our DFT code (576 atoms): 42 s on one H200."]}